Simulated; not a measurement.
{"formula": "K2PuHfO6", "space_group": "Fm-3m", "property": "effective masses", "method": {"name": "r²SCAN without spin–orbit coupling or phonons, as the bare bands' conductivity masses, averaged over each edge's carriers at 300 K", "program": "The DFT code and BoltzTraP2 26.3.1", "known_error": "We have no test on magnets or on bands as narrow as its electrons', whose masses depend strongly on the functional, and whose real carriers often hop as small polarons."}, "notes": ["The distance to the next band is the least at one k-point, among the states within 0.1 eV of the edge.", "The masses are averaged over magnetic domains.", "The moments are held in their order, which a real crystal may have lost at 300 K. Another order, even of nearly the same energy, can halve or double a heavy mass.", "In reality an actinide's 5f bands are much changed by spin–orbit coupling and by correlation, which are left out, so the figures for any edge that is made of them are only a rough guide.", "The remaining notes are on the crystal's structure and ground state.", "A partly filled 5f shell has several states in r²SCAN, and a calculation can end in one that is up to 0.1 eV per atom above the lowest, with another gap and another ranking of the magnetic orders.", "r²SCAN puts the filled 5f levels of plutonium too high and the empty ones too low, so the real gap may be much wider than r²SCAN's, as it was by 1.5 to 2 eV in our tests of three dioxides.", "r²SCAN can choose the wrong magnetic order, or give one to a crystal that really has none."], "caution": "Some of these results are doubtful; see the notes after them.", "values": {"electron_mass_mₑ": 12, "electron_density_of_states_mass_mₑ": 15, "effective_density_of_conduction_states_at_300_K_per_cm3": 1.5e+21, "distance_to_the_next_conduction_band_of_its_spin_eV": 0.0, "hole_mass_mₑ": 2.5, "hole_density_of_states_mass_mₑ": 3.2, "effective_density_of_valence_states_at_300_K_per_cm3": 1.4e+20, "distance_to_the_next_valence_band_of_its_spin_eV": 1.01}, "structure": {"cell": {"a": 8.299}, "sites": [["K", "8c", 0.25, 0.25, 0.25], ["Pu", "4a", 0, 0, 0], ["Hf", "4b", 0.5, 0.5, 0.5], ["O", "24e", 0.2492, 0, 0]], "relaxed_in": "r²SCAN", "starting_structure": "a calculated one from the Alexandria database"}, "ground_state": {"method": "r²SCAN", "program": "dft", "energy_above_hull_meV_per_atom": 27, "magnetic_order": "antiferromagnetic"}, "notes_on_the_results": {"notes": ["The gap of these bands, 0.59 eV, is well under HSE06's, 2.16, so their edges may be other states than the real ones, or have other shapes.", "The magnetic cell is twice as large as the crystal's primitive cell. That folds the bands, so the next band can be the same one, brought from another wavevector.", "The remaining notes are on the crystal's structure and ground state.", "The ground state's moments on plutonium are the spins alone, without the orbital moments that spin–orbit coupling brings. The real moments on plutonium, and their order, may be quite different, or they may vanish.", "In its magnetic order, a distortion strains the crystal by up to 0.5%, which is averaged out in the structure that is given."]}, "run_times": {"this_property": ["r²SCAN single point with band energies, 4 runs (20 atoms, 196 k-points, spin-polarised): from 36 s (bands at 28 k-points) to 3.1 min (bands at 320 k-points) on 16 vCPUs (Intel Xeon), summing to 7.4 min.", "BoltzTraP2, band interpolation and Boltzmann transport (20 atoms, 6 bands, 119 irreducible k-points): 3 s on 4 vCPUs (AMD EPYC).", "Together these used 2.0 vCPU-hours."]}}